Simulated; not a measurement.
{"formula": "Ag2Al3", "space_group": "P-1", "property": "orbital make-up of the electronic states", "method": {"name": "r²SCAN, with Löwdin's projections of the states", "program": "our DFT code", "known_error": "In our tests on 61 crystals, our DFT code and VASP agreed within 0.05 eV on a centre and 1 point on a share nine times in ten, but another choice of orbitals often changes a share by 10 to 60% of itself, and typically moves a centre by 0.1 eV, or by 0.3 for an early metal's d and 0.7 for a metal's p."}, "notes": ["Our DFT code projects the states on free atoms' orbitals, made orthogonal by Löwdin's method, and our own script averages over energy, so counts and shares are approximate.", "A shell's centre is the mean energy of the middle 80% of its filled states, over all its element's atoms, and its marks are the means around their 10% and 90% points. Its count includes its share of the bonds, so a formally empty shell has one too.", "Energies are from the Fermi level, and states are counted down to −12 eV, or −17 for Al 3p. A shell may have gaps between its marks, so its centre is a mean and needn't be a level. Weight in a distant band can pull a mark far out, and the centre too.", "Densities of states are of both spins, and are converged to about 5%, except beside narrow peaks and in dips. Those at the Fermi level are averaged over about 0.1 eV, so beside a steep edge they take in its tail."], "caution": "Some of these results are doubtful; see the notes after them.", "structure": {"cell": {"a": 4.955, "b": 4.975, "c": 7.485, "alpha": 71.72, "beta": 69.94, "gamma": 80.19}, "sites": [["Ag", "2i", 0.1549, 0.2538, 0.4469], ["Ag", "2i", 0.2468, 0.7504, 0.7597], ["Al", "2i", 0.0433, 0.7494, 0.1535], ["Al", "2i", 0.3562, 0.2453, 0.0487], ["Al", "2i", 0.4423, 0.7475, 0.3526]], "relaxed_in": "r²SCAN", "starting_structure": "a calculated one from the Alexandria database"}, "values": {"filled_shells": {"Ag 4d": {"electrons_per_atom": 9.7, "centre_eV": -5.86, "lower_mark_eV": -7.0, "upper_mark_eV": -4.4}, "Al 3p": {"electrons_per_atom": 2.3, "centre_eV": -4.31, "lower_mark_eV": -8.4, "upper_mark_eV": -0.9}}, "states_at_the_fermi_level_per_eV_per_atom": 0.31, "mean_states_per_eV_per_atom_in_ranges_from_the_fermi_level": {"−1.5 to 0 eV": 0.31, "−0.3 to 0 eV": 0.32, "0 to 0.3 eV": 0.33, "0 to 1.5 eV": 0.32}, "shares_at_the_fermi_level_percent": {"Al 3p": 48, "Ag 4d": 8, "the rest": 44}, "states_at_the_fermi_level_per_eV_per_atom_of_its_element": {"Ag 4d": 0.065, "Al 3p": 0.25}}, "ground_state": {"method": "r²SCAN", "program": "our DFT code", "energy_above_hull_meV_per_atom": 54, "magnetic_order": "none"}, "notes_on_the_results": {"notes": ["Within 1.5 eV of the Fermi level the density of states, per eV and atom and averaged over about 0.1 eV, is highest (0.36) at the upper end of that range. Within 1.5 eV of the Fermi level it is lowest (0.29) at −0.90 eV.", "The rest of the states lies in shells that aren't named, such as most elements' outer s, or in no orbital, as between the atoms. At the Fermi level it is so large that the named shells are a poor description. Most metals' empty p shells aren't projected on, so their neighbours' counts and shares take in part of that weight.", "The remaining notes are on the crystal's structure and ground state.", "Another structure of this formula, one from Alexandria in space group Immm, lies 31 meV per atom below the crystal."]}, "run_times": {"this_property": ["Our DFT code, r²SCAN single point with density of states (10 atoms, 384 k-points, 2,100-point k-mesh for the density of states): 38 s on 16 vCPUs (AMD EPYC)."]}}